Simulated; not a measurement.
{"formula": "HfTaSe4", "space_group": "C2/m", "property": "plasma frequency and Fermi velocity", "method": {"name": "r²SCAN+rVV10", "program": "The DFT code and BoltzTraP2 26.3.1", "known_error": "In our tests on 28 metals, its plasma frequencies missed the measured ones by 13% in the median and were mostly too high, most of all in the magnets Fe and FeSn, at 1.7 and 2.6 times the measured."}, "notes": ["BoltzTraP2 interpolated the bands from 414 irreducible k-points. The sums over the Fermi surface are at 300 K, without spin–orbit coupling. The plasma frequency is Drude's, unscreened. All electrons are taken to have one mean free path λ, which isn't calculated. Correlations that make electrons heavier are left out."], "structure": {"cell": {"a": 13.938, "b": 3.602, "c": 6.27, "beta": 116.44}, "sites": [["Hf", "2a", 0, 0, 0], ["Ta", "2d", 0, 0.5, 0.5], ["Se", "4i", 0.1279, 0, 0.7879], ["Se", "4i", 0.3712, 0, 0.6982]], "relaxed_in": "r²SCAN+rVV10", "starting_structure": "a calculated one, made by putting other elements into a structure from the Materials Project or the Crystallography Open Database and relaxing it with the learned potential PET-OMat"}, "values": {"plasma_frequency_eV": 3.49, "rms_fermi_velocity_1e5_m_per_s": 5.7, "resistivity_times_mean_free_path_1e-16_ohm_m2": 23.5, "lowest_plasma_frequency_eV": 1.12, "highest_plasma_frequency_eV": 4.47, "resistivity_times_mean_free_path_along_best_axis_1e-16_ohm_m2": 14.9, "resistivity_times_mean_free_path_along_worst_axis_1e-16_ohm_m2": 220}, "ground_state": {"method": "r²SCAN+rVV10", "program": "dft", "energy_above_hull_meV_per_atom": 44, "magnetic_order": "none"}, "notes_on_the_results": {"notes": ["The plasma frequency is 4.47 eV along b, 3.92 along c and 1.12 normal to the bc plane, with a root mean square of 3.49. On their own k-mesh, these sums have 0.34 states per eV and atom at the Fermi level.", "The resistivity times λ is 14.9 × 10⁻¹⁶ Ω m² along b, 17.9 along c and 220 normal to the bc plane, with a harmonic mean of 23.5."]}, "run_times": {"this_property": ["r²SCAN+rVV10 single point with band energies, 3 runs (6 atoms, 384 k-points): from 12 s (bands at 146 k-points) to 15 s (bands at 414 k-points) on 16 vCPUs (AMD EPYC), summing to 40 s.", "BoltzTraP2, band interpolation and Boltzmann transport, 2 runs (6 atoms, 2 bands): 3 s (146 irreducible k-points) and 3 s (414 irreducible k-points) on 4 vCPUs (Intel Xeon).", "Together these used 11 vCPU-minutes."]}}